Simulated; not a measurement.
{"formula": "Ba4RhPd", "space_group": "P2_1/c", "property": "magnetic moments under pressure", "method": {"name": "r²SCAN, from cells of slightly less and more volume with the shape and atoms relaxed, at 0 K", "program": "dft", "known_error": "In our tests of r²SCAN on three strongly magnetic metals, the net moment's fall with pressure was within 12% of the measured one in two of them, but three times too small in YFe₂, and in 29 crystals whose d ln m/d ln V was 1 or more, another meta-GGA found no magnetic order in half, and typically differed by a factor of two in the rest."}, "caution": "Some of these results are doubtful; see the notes after them.", "values": {"log_moment_slope_with_log_volume": null, "hydrostatic_bulk_modulus_GPa": 21.3}, "structure": {"cell": {"a": 8.762, "b": 7.459, "c": 8.785, "beta": 116.24}, "sites": [["Ba", "4e", 0.1446, 0.2117, 0.3395], ["Ba", "4e", 0.34, 0.6925, 0.6427], ["Rh", "2a", 0, 0, 0], ["Pd", "2d", 0.5, 0, 0.5]], "relaxed_in": "r²SCAN", "starting_structure": "a calculated one from the Alexandria database"}, "ground_state": {"method": "r²SCAN", "program": "dft", "energy_above_hull_meV_per_atom": 22, "magnetic_order": "ferromagnetic", "kind_of_order_is_decided_in_this_method": false}, "notes_on_the_results": {"notes": ["With 2% less and more volume (steps of 0.02 in ln V), and the shape and atoms relaxed, in the same magnetic order, the pressure changes by +0.44 and −0.42 GPa, which is a bulk modulus of 21.3 GPa. Each 1% of volume changes a by 0.33%, b by 0.40% and c by 0.32%, and the angles too.", "The integral of the spin density's size, which is 0.12 μB per atom, changes by −4.76% when squeezed and by +2.77% when stretched. Those make no single slope, as where the spin state changes. The squeezed side alone gives a d ln m/d ln V of 2.38 and the stretched side 1.38, and neither counts as a result.", "The remaining notes are on the crystal's structure and ground state.", "The magnetic order is undecided, since a rougher run with opposed spins, which are slight within the atomic spheres, ended near or below parallel spins and wasn't followed up. DFT often gives a metal weak moments that the real one lacks, so this one's may not be real."]}, "run_times": {"this_property": ["r²SCAN relaxation in a fixed cell, 9 runs (12 atoms, 192 k-points, spin-polarised): from 42 s (1 step) to 6.6 min (4 steps) on 16 vCPUs, summing to 27 min."]}}